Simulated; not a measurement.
{"formula": "Ba2NpVS6", "space_group": "C2/m", "property": "relaxed structure and formation energy", "method": {"name": "r²SCAN", "program": "dft", "known_error": "On compounds of Pa to Cm in our tests, with or without rVV10, it missed over 50 measured formation enthalpies by 0.07 to 0.08 eV per atom and 147 volumes by 2.2% on average."}, "notes": ["A learned potential took the relaxation's first steps, and DFT finished it. No distortion of lower symmetry was looked for, except any that an order of spins or orbitals brings, so the crystal may be unstable against one.", "The values with spin–orbit coupling rest on a further run, with no atom moved and the spins started along c. All the others leave it out. With Pa to Cm we haven't tested the coupling's effect on the formation energy against measurement, and it can differ much between functionals and between programs.", "The hull is built from a list of measured and predicted phases of these elements, in the same method. Most of those were relaxed by a learned potential and then loosely by DFT, which in a few left the potential's cell as it was.", "In our tests the cohesive energies of 22 transition metals missed by 0.4 eV per atom on average, and a compound carries its elements' errors in proportion.", "In our tests the cohesive energies of Th to Cm missed by up to 1 eV per atom.", "A label such as S1 counts that element's sites, in the structure's order.", "The formation energy is relative to bcc Ba, α-Np, bcc V and orthorhombic S₈.", "Our list of phases has no other structure of this formula, so none was compared.", "A partly filled 5f shell has several states in r²SCAN, and a calculation can end in one that is up to 0.1 eV per atom above the lowest, with another gap and another ranking of the magnetic orders.", "The moments on neptunium are the spins alone, without the orbital moment, which opposes the spin and is usually as large or larger. The real moments on neptunium, and their order, may be quite different, or they may vanish.", "Neptunium has no stable isotope, so this crystal is radioactive.", "r²SCAN can give a metal moments that are too large, or that the real one lacks, and can choose the wrong order."], "caution": "Some of these results are doubtful; see the notes after them.", "structure": {"cell": {"a": 12.11, "b": 6.986, "c": 7.118, "beta": 126}, "sites": [["Ba", "4i", 0.2471, 0, 0.7435], ["Np", "2a", 0, 0, 0], ["V", "2d", 0, 0.5, 0.5], ["S", "4i", 0.263, 0, 0.2042], ["S", "8j", 0.0304, 0.2584, 0.2875]], "relaxed_in": "r²SCAN", "before_relaxation": {"source": "a calculated one from the Alexandria database", "space_group": "C2/m", "cell": {"a": 12.109, "b": 6.968, "c": 7.073, "beta": 125.5}, "sites": [["Ba", "4i", 0.248, 0, 0.7452], ["Np", "2a", 0, 0, 0], ["V", "2d", 0, 0.5, 0.5], ["S", "4i", 0.2593, 0, 0.2105], ["S", "8j", 0.0253, 0.2587, 0.2843]]}}, "values": {"formation_energy_eV_per_atom": -1.851, "energy_above_hull_meV_per_atom": 76, "cohesive_energy_eV_per_atom": 4.93, "band_gap_eV": 0.0, "states_at_fermi_level_per_eV_per_atom": 0.18, "unenhanced_sommerfeld_coefficient_mJ_per_K2_per_mol_of_atoms": 0.43, "density_g_per_cm3": 5.15, "volume_Å3_per_atom": 24.36, "magnetic_order": "ferromagnetic", "kind_of_order_is_decided_in_this_method": true, "net_moment_μB_per_formula_unit": 4.0, "formation_energy_with_spin_orbit_eV_per_atom": -1.858, "band_gap_with_spin_orbit_eV": 0.0, "states_at_fermi_level_with_spin_orbit_per_eV_per_atom": 0.19, "dimensions_of_bonding": 3, "is_polar": false, "nearest_neighbours_Å": {"V–S": 2.36, "Np–S": 2.59, "Ba–S": 3.17}, "neighbours": {"Ba": "11 S at 3.17 to 3.74 Å [1 more S at 3.95 Å]", "Np": "6 S (4 at 2.59 and 2 at 2.61 Å) [NpS₆ octahedron]", "V": "6 S (2 at 2.36 and 4 at 2.43 Å) [VS₆ octahedron]", "S1": "1 V at 2.36 Å, 1 Np at 2.61 Å and 3 Ba (1 at 3.17 and 2 at 3.52 Å)", "S2": "1 V at 2.43 Å, 1 Np at 2.59 Å and 4 Ba (2 at 3.27 to 3.29 and 2 at 3.71 to 3.74 Å)"}, "lowest_mixture_of_other_formulas": [{"formula": "BaNpS3", "space_group": "Pnma", "share_of_atoms": 0.5, "formation_energy_eV_per_atom": -2.18, "structure_is_by_analogy": true}, {"formula": "Ba3V2S7", "space_group": "P6_3", "share_of_atoms": 0.24, "formation_energy_eV_per_atom": -1.826, "structure_is_by_analogy": true}, {"formula": "Ba3V2S8", "space_group": "R-3m", "share_of_atoms": 0.173, "formation_energy_eV_per_atom": -1.705, "structure_is_from": "OQMD"}, {"formula": "V5S8", "space_group": "C2/m", "share_of_atoms": 0.087, "formation_energy_eV_per_atom": -1.2, "structure_is_from": "the Materials Project"}], "energy_above_that_mixture_meV_per_atom": 76}, "notes_on_the_results": {"notes": ["The states at the Fermi level are averaged over about 0.1 eV. Its bands overlap so little that this average may be what gives it most of them, so they and the Sommerfeld coefficient are only rough.", "Through its 11 S, Ba shares faces with 4 Ba, 3 Np and 3 V, edges with 2 Ba, 1 Np and 1 V, and corners with 10 Ba. Through its 6 S, Np shares faces with 6 Ba, edges with 2 Ba, and corners with 6 V. Through its 6 S, V shares faces with 6 Ba, edges with 2 Ba, and corners with 6 Np.", "It has no gap, as the valence and conduction bands overlap, by at least 0.19 eV. r²SCAN puts the filled 5f levels of neptunium too high and the empty ones too low, which can close a gap, and then makes its magnetic order unreliable.", "With spin–orbit coupling it has no gap, as the valence and conduction bands, of both spins together, overlap by at least 0.15 eV. Without it there is none, as they overlap by at least 0.19 eV. The two overlaps come from different k-points, so a change in them needn't all be the coupling's.", "Its bands, in r²SCAN, touch or overlap only slightly, and that functional can close a real gap."]}, "run_times": {"relaxation_and_ground_state": ["The learned potential PET-OMat, first guess at the structure, which DFT may not use (10 atoms): 8 s on 4 vCPUs (AMD EPYC).", "r²SCAN single point, 2 runs (10 atoms): 42 s (192 k-points, light settings) and 45 s (48 k-points, spin-polarised) on 4 vCPUs (Intel Xeon).", "r²SCAN single point, 14 runs (spin-polarised): from 11 s (10 atoms, 192 k-points, light settings) to 5.8 min (20 atoms, 108 k-points, light settings) on 16 vCPUs, summing to 25 min.", "r²SCAN single point, 2 runs (40 atoms, spin-polarised): 6.6 min (48 k-points, light settings) and 20 min (96 k-points) on 32 vCPUs.", "r²SCAN relaxation, 6 runs (spin-polarised): from 6.6 min (20 atoms, 90 k-points, 9 steps) to 35 min (20 atoms, 36 k-points, 33 steps) on 16 vCPUs, summing to 90 min.", "r²SCAN relaxation, 3 runs (20 atoms, spin-polarised): from 12 min (192 k-points, 2 steps) to 48 min (90 k-points, 21 steps) on 32 vCPUs, summing to 75 min.", "r²SCAN relaxation, with its SCF unconverged, 5 runs (20 atoms, spin-polarised): from 69 s (36 k-points) to 14 min (192 k-points) on 16 vCPUs, summing to 34 min.", "r²SCAN single point with band energies, 4 runs (10 atoms, 384 k-points, spin-polarised): from 47 s (bands at 56 k-points) to 1.8 min (bands at 258 k-points) on 16 vCPUs, summing to 5.2 min.", "r²SCAN single point with density of states (10 atoms, 75 k-points, 600-point k-mesh for the density of states, spin-polarised): 31 s on 16 vCPUs (Intel Xeon).", "r²SCAN+SOC single point with density of states (10 atoms, 75 k-points, 600-point k-mesh for the density of states): 3.4 min on 16 vCPUs (Intel Xeon).", "r²SCAN+SOC single point with band energies (10 atoms, 75 k-points, bands at 17 k-points): 58 s on 16 vCPUs (AMD EPYC).", "Together these used 97 vCPU-hours."]}}